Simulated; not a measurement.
{"formula": "Na2Gd2Ti3O10", "space_group": "I4/mmm", "property": "effective masses", "method": {"name": "r²SCAN without spin–orbit coupling or phonons, as the bare bands' conductivity masses, averaged over each edge's carriers at 300 K", "program": "The DFT code and BoltzTraP2 26.3.1", "known_error": "We have no test on magnets, whose masses depend strongly on the functional."}, "notes": ["A carrier's mass is the harmonic mean over directions.", "The distance to the next band is the least at one k-point, among the states within 0.1 eV of the edge.", "Spin–orbit coupling on its heavy atoms can change the masses markedly.", "The moments are held in their order, which a real crystal may have lost at 300 K. Another order, even of nearly the same energy, can halve or double a heavy mass.", "Values are capped at 50 mₑ. A heavier mass is only rough, and the interpolation's noise can make it far too light.", "The remaining notes are on the crystal's structure and ground state.", "The gap in r²SCAN is typically 20 to 30% too narrow, by our tests.", "r²SCAN can choose the wrong magnetic order, or give one to a crystal that really has none."], "structure": {"cell": {"a": 3.796, "c": 28.355}, "sites": [["Na", "4e", 0, 0, 0.2878], ["Gd", "4e", 0, 0, 0.4245], ["Ti", "2a", 0, 0, 0], ["Ti", "4e", 0, 0, 0.146], ["O", "4c", 0, 0.5, 0], ["O", "4e", 0, 0, 0.0675], ["O", "4e", 0, 0, 0.2077], ["O", "8g", 0, 0.5, 0.1306]], "relaxed_in": "r²SCAN", "starting_structure": "a calculated one from the Materials Project"}, "values": {"electron_mass_mₑ": 0.71, "electron_masses_by_direction_mₑ": {"in the ab plane": 0.47, "along c": "over 50"}, "electron_density_of_states_mass_mₑ": 1.3, "effective_density_of_conduction_states_at_300_K_per_cm3": 3.6e+19, "distance_to_the_next_conduction_band_of_its_spin_eV": 0.06, "hole_mass_mₑ": 2.7, "hole_masses_by_direction_mₑ": {"in the ab plane": 1.8, "along c": "over 50"}, "hole_density_of_states_mass_mₑ": 5.3, "effective_density_of_valence_states_at_300_K_per_cm3": 3e+20, "distance_to_the_next_valence_band_of_its_spin_eV": 0.0}, "ground_state": {"method": "r²SCAN", "program": "dft", "energy_above_hull_meV_per_atom": 77, "magnetic_order": "antiferromagnetic"}, "notes_on_the_results": {"notes": ["Electrons: 0.47 mₑ in the ab plane and over 68000 along c, with a harmonic mean of 0.71. Their density-of-states mass, with all bands and valleys, is 1.28 mₑ. At the edge's own wavevector, the next band of its spin lies 0.08 eV higher. Among the states within 0.1 eV of the edge, that vertical distance falls to about 0.06 eV.", "Holes: 1.80 mₑ in the ab plane and 66 along c, with a harmonic mean of 2.66. Their density-of-states mass, with all bands and valleys, is 5.27 mₑ. At the edge's own wavevector, the next band of its spin lies 0.01 eV lower. Among the states within 0.1 eV of the edge, that vertical distance falls to zero.", "The magnetic cell is twice as large as the crystal's primitive cell. That folds the bands, so the next band can be the same one, brought from another wavevector."]}, "run_times": {"this_property": ["r²SCAN single point with band energies, 9 runs (34 atoms, 100 k-points, spin-polarised): from 28 s (bands at 2 k-points) to 1.9 min (bands at 256 k-points) on 16 vCPUs (AMD EPYC), summing to 11 min.", "BoltzTraP2, band interpolation and Boltzmann transport (34 atoms, 18 bands, 527 irreducible k-points): 14 s on 4 vCPUs (AMD EPYC).", "Together these used 2.9 vCPU-hours."]}}